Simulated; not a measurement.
{"formula": "MoO3", "space_group": "Pnma", "property": "vacancy", "of": {"defect": "Mo vacancy", "charge": 0}, "method": {"name": "r²SCAN+rVV10 supercell, relaxed in a fixed cell", "program": "dft", "known_error": "In 25 pure metals the vacancy's energy was 0.3 eV from the measured one on average and up to 1.1 eV off, and five vacancies other than O's in compounds with a gap were 0.2 to 1.1 eV too low; no alloy or metallic compound was checked, and of magnetic compounds only two oxides, whose O vacancies were 0.3 and 0.9 eV too high."}, "notes": ["Those differ slightly, which adds to the error of any difference between the runs, and can by itself fail a check.", "It is in a supercell of 128 atoms that repeats every 10.7 Å.", "In the compound the chemical potential of Mo is at most its element's, and wherever it is lower, the vacancy costs less by as much.", "Only the neutral defect was calculated, though in a crystal with a gap a charged one may cost less.", "The remaining notes are on the crystal's structure and ground state.", "A real form can lie above another if it is made at high pressure or temperature. DFT can also misrank two forms, as r²SCAN puts rutile above anatase, and hcp Co above bcc.", "The gap in r²SCAN+rVV10 is typically 20 to 30% too narrow, by our tests."], "caution": "Some of these results are doubtful; see the notes after them.", "structure": {"cell": {"a": 13.767, "b": 3.677, "c": 3.906}, "sites": [["Mo", "4c", 0.105, 0.25, 0.0779], ["O", "4c", 0.0889, 0.25, 0.5206], ["O", "4c", 0.2256, 0.25, 0.0345], ["O", "4c", 0.4338, 0.25, 0.4999]], "relaxed_in": "r²SCAN+rVV10", "starting_structure": "a measured one from the Crystallography Open Database"}, "values": {"formation_energy_with_its_atom_put_in_its_element_eV": 11.72, "element_as": "bcc Mo (space group Im-3m)", "change_of_net_moment_muB": 0.0}, "ground_state": {"method": "r²SCAN+rVV10", "program": "dft", "energy_above_hull_meV_per_atom": 24, "magnetic_order": "none"}, "notes_on_the_results": {"notes": ["With no atom moved, it would take 21.39 eV in a run without spin, and perhaps far less with spin.", "Relaxing moves the nearest atoms: 4 O by between 1.05 Å inwards and 0.17 Å outwards. That counts only the distance from the site, and the whole move is up to 2.09 Å. The distances that shorten by 0.4 Å or more, to under 3.6 Å, are 1 O–O from 2.67 to 1.21 Å, 1 O–O from 2.75 to 1.35 Å, 1 Mo–O from 4.09 to 2.98 Å, 1 O–O from 3.91 to 2.15 Å, 1 O–O from 3.91 to 2.74 Å, 2 O–O from 4.97 to 3.19 Å and 3 more, which may include new bonds.", "The crystal's gap in r²SCAN+rVV10 is 2.32 eV, and the vacancy leaves 2.0 empty states in it, about 1.3 eV above the valence band. Further empty levels lie down to about 0.2 eV under the conduction band.", "A learned potential (PET-OMat) gave DFT its first guess. It also pushed the atoms around this vacancy to look for other minima, and the lowest that it reached in that way led DFT to a higher form. Six further starting structures for DFT had a new bond or two between the vacancy's anions. Those gave no clearly lower form. Also relaxed: the same site from a starting structure with bonded anions, 0.16 eV higher (its largest move is O's 1.45 Å and its shortest new contact is O–O at 1.20 Å); the same site from a starting structure with bonded anions, 0.29 eV higher (its largest move is O's 1.55 Å and its shortest new contact is O–O at 1.20 Å); the same site from a pushed guess, 0.57 eV higher (its largest move is O's 2.33 Å and its shortest new contact is O–O at 1.15 Å); the same site from a starting structure with bonded anions, 3.61 eV higher; the same site from a starting structure with bonded anions, 4.75 eV higher.", "The remaining notes are on the crystal's structure and ground state.", "The crystal lies 24 meV per atom above another structure of this formula, in space group P2_1/c."]}, "run_times": {"this_property": ["The learned potential PET-OMat, relaxations of a supercell with a vacancy (127 atoms, 1 defect position): 2.7 min on 16 vCPUs (AMD EPYC).", "r²SCAN+rVV10 relaxation in a fixed cell, 11 runs (4 k-points): from 46 s (128 atoms, 7 steps) to 3.6 min (127 atoms, 21 steps) on 16 vCPUs (AMD EPYC), summing to 25 min.", "r²SCAN+rVV10 single point, 19 runs (127 atoms): from 29 s (4 k-points) to 3.8 min (4 k-points, spin-polarised) on 16 vCPUs (AMD EPYC), summing to 27 min.", "r²SCAN+rVV10 single point, 2 runs (16 atoms): 6 s (32 k-points) and 14 s (128 k-points) on 4 vCPUs.", "r²SCAN+rVV10 single point, 2 runs (127 atoms, 4 k-points, spin-polarised): 4.9 to 7.9 min each on 16 vCPUs (AMD EPYC).", "Together these used 18 vCPU-hours.", "Its runs, timed or not, include those on the perfect crystal, but not any shared ones behind its element's energy."]}}